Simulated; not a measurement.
{"formula": "CsNiCl3", "space_group": "P6_3/mmc", "property": "orbital make-up of the electronic states", "method": {"name": "r²SCAN+U+rVV10 (U = 2.4 eV on Ni), with Löwdin's projections of the states", "program": "our DFT code", "known_error": "In our tests on eleven compounds of Cr to Ni, VASP's U, which acts on other orbitals than our DFT code's, gave the d states 1 to 9 points more of the valence edge, in one made the lowest empty state another band's, and moved the d states' centre up by up to 0.4 eV and the anion's p down by up to 0.6 in the five where those were compared, while another choice of orbitals often changes a share by 10 to 60% of itself."}, "notes": ["Our DFT code projects the states on free atoms' orbitals, made orthogonal by Löwdin's method, and our own script averages over energy, so counts and shares are approximate.", "A shell's centre is the mean energy of the middle 80% of its filled states, over all its element's atoms, and its marks are the means around their 10% and 90% points. Its count includes its share of the bonds, so a formally empty shell has one too.", "Energies are from the valence-band top, and states are counted down to −12 eV, or −17 for Cs 5p and Cl 3p. A shell may have gaps between its marks, so its centre is a mean and needn't be a level. Weight in a distant band can pull a mark far out, and the centre too.", "The U lowers the filled states of the shell that it acts on and raises the empty ones, so these figures depend on its size.", "The shares of the highest filled and the lowest empty state are means over any states that are degenerate with them. Those within 0.3 eV can differ, since a flatter band nearby can outweigh that state.", "The rest of the states lies in shells that aren't named, such as most elements' outer s, or in no orbital, as between the atoms. Most metals' empty p shells aren't projected on, so their neighbours' counts and shares take in part of that weight.", "The empty d shell of Cs isn't projected on, so the other atoms' shares take in part of that weight.", "These states are calculated without spin–orbit coupling, which would split Cs 5p.", "The remaining notes are on the crystal's structure and ground state.", "In our tests on five chlorides and bromides, the gap in r²SCAN with a U was up to 1.5 eV too narrow.", "r²SCAN+U+rVV10 can choose the wrong magnetic order, or give one to a crystal that really has none."], "structure": {"cell": {"a": 7.114, "c": 5.914}, "sites": [["Cs", "2c", "1/3", "2/3", 0.25], ["Ni", "2a", 0, 0, 0], ["Cl", "6h", 0.845, 0.69, 0.25]], "relaxed_in": "r²SCAN+U+rVV10 (U = 2.4 eV on Ni)", "starting_structure": "a measured one from the Crystallography Open Database"}, "values": {"filled_shells": {"Cs 5p": {"electrons_per_atom": 6.0, "centre_eV": -6.07, "lower_mark_eV": -6.2, "upper_mark_eV": -5.5}, "Ni 3d": {"electrons_per_atom": 8.3, "centre_eV": -2.89, "lower_mark_eV": -4.7, "upper_mark_eV": -1.0}, "Cl 3p": {"electrons_per_atom": 5.6, "centre_eV": -1.6, "lower_mark_eV": -3.8, "upper_mark_eV": -0.4}}, "shares_within_0.3_eV_of_the_valence_band_top_percent": {"Cl 3p": 84, "Ni 3d": 15, "the rest": 1}, "shares_within_0.3_eV_of_the_conduction_band_bottom_percent": {"Ni 3d": 81, "Cl 3p": 16, "the rest": 3}, "shares_of_the_highest_filled_state_percent": {"Cl 3p": 84, "Ni 3d": 15, "the rest": 1}, "shares_of_the_lowest_empty_state_percent": {"Ni 3d": 81, "Cl 3p": 14, "the rest": 5}}, "ground_state": {"method": "r²SCAN+U+rVV10", "program": "our DFT code", "energy_above_hull_meV_per_atom": 0, "magnetic_order": "antiferromagnetic"}, "notes_on_the_results": {"notes": ["The highest energy at which Cs 5p holds most of the states is −5.92 eV, and the next band begins 1.10 eV above that."]}, "run_times": {"this_property": ["Our DFT code, r²SCAN+U+rVV10 single point with density of states (20 atoms, 60 k-points, 400-point k-mesh for the density of states, spin-polarised): 64 s on 16 vCPUs (AMD EPYC)."]}}